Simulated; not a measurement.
{"series": "Loss of X from Al(NH2)X2 as a radical, in the gas", "what_changes": "the ligand X", "about": "These values are gathered from the members' own records, and the series may have further members that aren't given here. A pair of members is compared in the methods that have both. The methods disagree on it if two put it in opposite orders, each by more than any stated margin, and it's otherwise too close to tell if one is within that margin. Signs are counted likewise. A percentage is null where the mean size is within the margin. Agreement between methods doesn't show that they're right.", "quantities": [{"quantity": "the reaction's enthalpy at 298 K, in kJ/mol", "methods_and_checks": ["Single points, in Gaussian bases, on PBE0-D3(BJ) structures, with shared vibrational and spin–orbit terms. CCSD(T) is in a triple-zeta basis, with MP2's correction to quadruple zeta. A member may never have been made. The check that follows covers only the members that are marked as within it. On 36 measured main-group bond enthalpies (nearly all to H, halogens or alkyls, and none of them to Ga or In), ωB97M-V is off by a mean of 10 kJ/mol (3.1%), and passes the marks that were set beforehand."], "members": [{"member": "AlH2(NH2) (X = H)", "ωB97M-V": 367.1, "PBE0-D3(BJ)": 338.7, "r²SCAN-D4": 342.1, "ωB97M(2)": 361.1, "CCSD(T)": 360.3}, {"member": "AlMe2(NH2) (X = Me)", "ωB97M-V": 362.4, "PBE0-D3(BJ)": 336.4, "r²SCAN-D4": 323.8, "ωB97M(2)": 355.4, "CCSD(T)": 348.5}, {"member": "AlCl2(NH2) (X = Cl)", "ωB97M-V": 504.7, "PBE0-D3(BJ)": 482.8, "r²SCAN-D4": 487.2, "ωB97M(2)": 493.4, "CCSD(T)": 492.2}, {"member": "Al(NH2)(NMe2)2 (X = NMe2, dimethylamido)", "ωB97M-V": 393.8, "PBE0-D3(BJ)": 361.1, "r²SCAN-D4": 351.4, "ωB97M(2)": 386.1, "CCSD(T)": 386.5}], "agreement": {"margin": 4.0, "all methods": {"on_each_member's_sign": {"agree": 4, "disagree": 0}, "on_each_pair's_order": {"agree": 5, "disagree": 0, "too_close_to_tell": 1}}, "PBE0-D3(BJ) against ωB97M-V": {"on_each_member's_sign": {"agree": 4, "disagree": 0}, "on_each_pair's_order": {"agree": 5, "disagree": 0, "too_close_to_tell": 1}, "mean_difference": -27.2, "mean_absolute_difference_as_percent_of_the_mean_size": 6.7, "mean_absolute_difference_in_changes_between_members_as_percent_of_their_mean_size": 7.7}, "r²SCAN-D4 against ωB97M-V": {"on_each_member's_sign": {"agree": 4, "disagree": 0}, "on_each_pair's_order": {"agree": 6, "disagree": 0}, "mean_difference": -30.9, "mean_absolute_difference_as_percent_of_the_mean_size": 7.6, "mean_absolute_difference_in_changes_between_members_as_percent_of_their_mean_size": 19.5}, "ωB97M(2) against ωB97M-V": {"on_each_member's_sign": {"agree": 4, "disagree": 0}, "on_each_pair's_order": {"agree": 6, "disagree": 0}, "mean_difference": -8.0, "mean_absolute_difference_as_percent_of_the_mean_size": 2.0, "mean_absolute_difference_in_changes_between_members_as_percent_of_their_mean_size": 3.7}, "CCSD(T) against ωB97M-V": {"on_each_member's_sign": {"agree": 4, "disagree": 0}, "on_each_pair's_order": {"agree": 6, "disagree": 0}, "mean_difference": -10.1, "mean_absolute_difference_as_percent_of_the_mean_size": 2.5, "mean_absolute_difference_in_changes_between_members_as_percent_of_their_mean_size": 5.8}}}, {"quantity": "the length of the bond that breaks, in Å", "methods_and_checks": ["Relaxed in PBE0-D3(BJ), in the DFT code. On 33 measured gas-phase bond lengths, PBE0-D3(BJ) is off by a mean of 0.009 Å (0.5%), and passes the marks that were set beforehand."], "members": [{"member": "AlH2(NH2) (X = H)", "PBE0-D3(BJ)": 1.582}, {"member": "AlMe2(NH2) (X = Me)", "PBE0-D3(BJ)": 1.953}, {"member": "AlCl2(NH2) (X = Cl)", "PBE0-D3(BJ)": 2.081}, {"member": "Al(NH2)(NMe2)2 (X = NMe2, dimethylamido)", "PBE0-D3(BJ)": 1.776}]}]}